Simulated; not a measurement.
{"step": "BO* → B* + O*", "face": "CoAl(110)", "about": "Part of a survey of atoms and small clusters of C, B, Si and P, some with N or O, which a precursor or co-reactant might leave in the thermal atomic layer deposition of CoAl on itself. The slab was cut from the crystal at rev-vdW-DF2's lattice (a = 2.839 Å), and is 6.2 Å thick, with its lowest 50% of atoms held and Al and Co outermost. It's the face that NiAl and RhAl have lowest in rev-vdW-DF2, and its surface energy is 5% above that of CoAl's own lowest, (210), at the middle of the film's range of chemical potentials. In rev-vdW-DF2's tests of this slab with Cl, CO and an adatom, a finer k-mesh than the energies' moved an energy of adsorption by up to 0.02 eV (0.8%), a wider cell (where the site was the same) by 0.006 eV (0.3%), and more held layers by 0.04 eV (1.9%), where the percentages are of those energies' mean size. The clean slab has no moment in rev-vdW-DF2, but r²SCAN+rVV10 has a magnetic state that is 41 meV an atom lower, which isn't used.", "method": "Plane-wave PAW DFT in our DFT code. rev-vdW-DF2 made the structures and vibrations, from starts that learned potentials proposed, and r²SCAN+rVV10, optB88-vdW and RPBE are single points on those structures. optB88-vdW is close kin to rev-vdW-DF2, so their agreement shows little, and RPBE has no dispersion, so it binds large fragments too weakly. A star marks what is adsorbed. Each fragment is alone in its cell on a clean face, where a film that grows is crowded and rough. Energies are electronic, with no zero-point energy unless they say so. The slab is Al32Co32, with its lowest 32 atoms held, in a cell of 0.91 nm² by 22.5 Å, with a dipole correction. Its k-mesh is 2×2 shifted for structures and 3×3 shifted for energies, which are extrapolated from a Gaussian smearing of 0.2 eV. Each energy had a search for lower electronic states. rev-vdW-DF2's also tested for a magnet, and the other methods have spin only where it found one. Wavenumbers are with the slab held still, so by the reduced mass the stretch of a bond to one of its atoms is too low, by up to about half where that atom is much the lighter. Reactants and products are each at their lowest found, and apart, from runs that aren't among those timed here. Atoms count as bonded within 1.22 times the sum of their covalent radii plus 0.1 Å, and hollows of different stacking aren't told apart.", "search": "The learned potential PET-MAD began 18 scans and 40 guesses with the bonds half made, and refined the lowest, which it also tried at 24 other places. Another learned potential climbed from 32 copies of the lowest tops. DFT tried 1 of the lowest paths, and a lower one may exist. Moves between sites and conformers are taken to be faster than the step. One calculator jumped between all these structures, which is the likely cause of any warning on its trajectory's energy.", "known_errors": ["Against 15 barriers of small molecules on Ru, Rh, Ir and NiAl, derived from measurements (three are those of functionals that match molecular beams, one of them RPBE), the mean absolute error was 0.41 eV (46% of the mean size) in rev-vdW-DF2, 0.50 (55%) in r²SCAN+rVV10, 0.35 (39%) in optB88-vdW and 0.16 (18%) in RPBE. On average rev-vdW-DF2 put the 7 from the gas 0.56 eV (77%) too low, the 5 splittings on the surface 0.29 eV (31%) too low and the 3 recombinations 0.28 eV (22%) too high. In rev-vdW-DF2, 29 differences between them of over 0.2 eV (0.87 on average) were 58% off, and 86% had the right sign. So rev-vdW-DF2 missed our pass mark (0.2 eV and 25%, with differences under 50% off and 85% right in sign). RPBE met it. Trends between faces are barely tested. No measured case had a halogen, a precursor or a large ligand, or was on Mo or a silicide.", "No measured case had B, Si, P, a bare cluster or a C–C scission, and the error in an energy of formation grows with each atom.", "A random 162 steps were searched again on PET-MAD alone, about three times as hard and from another seed. In rev-vdW-DF2 its top was over 0.1 eV lower (about 14% of a typical barrier) in 24, and that much higher in 11. Only 10 of the lower ones were converged saddles that lead to the products, and those were at most 0.5 eV lower.", "As a test of the program alone, VASP made r²SCAN+rVV10 single points on the same structures for 1099 steps of smaller fragments without spin. Its barriers differed from our DFT code's by a mean 0.004 eV (0.6% of their mean size), and by at most 0.03."], "outcome": "The top is a saddle that was converged on DFT's forces, with a negative curvature along its mode. DFT relaxations from its two sides gave the structures before and after it. Those could stop at 0.05 eV/Å, so either may be a shelf and no true minimum.", "top_above_the_reactants_eV": {"rev-vdW-DF2": 1.46, "r²SCAN+rVV10": 1.49, "optB88-vdW": 1.45, "RPBE": 1.7, "range": "0.25 eV, 16% of their mean size (0.04 eV without RPBE)"}, "reaction_energy_eV": {"rev-vdW-DF2": 0.65, "r²SCAN+rVV10": 0.59, "optB88-vdW": 0.62, "RPBE": 0.9, "range": "0.31 eV, 45% of their mean size (0.06 eV without RPBE)", "signs": "agree"}, "rates": {"about": "By transition-state theory, at kT/h over the highest in free energy of the top and the two sides, with no tunnelling, diffusion or count of equivalent paths. Where two fragments meet, a constant is per site, and is to be multiplied by both coverages. The adsorbate's atoms vibrate harmonically on a rigid slab, with imaginary modes and those under 50 cm⁻¹ raised to that, which understates the entropy of what is loosely bound.", "°C": [200, 300, 400], "forward": {"rev-vdW-DF2_zero_point_change_to_the_top_eV": -0.04, "rev-vdW-DF2_prefactor_over_the_top_at_300_°C_per_s": "1.1e+12", "log10_rate_constant_per_s": {"rev-vdW-DF2": [-3.1, -0.4, 1.4], "r²SCAN+rVV10": [-3.4, -0.7, 1.2], "optB88-vdW": [-2.9, -0.3, 1.5], "RPBE": [-5.6, -2.6, -0.4], "range": [2.7, 2.3, 1.9], "range_without_RPBE": [0.5, 0.4, 0.3]}}, "backward": {"rev-vdW-DF2_zero_point_change_to_the_top_eV": -0.03, "rev-vdW-DF2_prefactor_over_the_top_at_300_°C_per_s": "8.3e+12", "log10_rate_constant_per_s": {"rev-vdW-DF2": [4.6, 6.1, 7.1], "r²SCAN+rVV10": [3.6, 5.2, 6.4], "optB88-vdW": [4.4, 5.9, 7.0], "RPBE": [4.7, 6.2, 7.2], "range": [1.1, 1.0, 0.8], "range_without_RPBE": [1.0, 0.9, 0.7]}}}, "in_rev-vdW-DF2": {"apart": {"BO*": "B to 2 Al and 2 Co", "B*": "B to 2 Al and 2 Co", "O*": "O to 2 Al and 1 Co"}, "along_the_path": {"before": {"eV_against_the_top_on_the_structures_mesh": -1.37, "parting_B1–O2_Å": 1.3, "bonded": "B to 2 Al and 2 Co; O to 1 Al"}, "top": {"eV_against_the_top_on_the_structures_mesh": 0.0, "parting_B1–O2_Å": 2.06, "bonded": "B to 2 Al and 2 Co; O to 2 Al and 1 Co"}, "after": {"eV_against_the_top_on_the_structures_mesh": -0.72, "parting_B1–O2_Å": 3.14, "bonded": "B to 2 Al and 2 Co; O to 2 Al and 1 Co"}}, "at_the_top": {"bonds_to_the_slab_Å": {"B1–Co(s)": [1.81, 1.87], "B1–Al(s)": [2.29, 2.38], "O2–Al(s)": [1.85, 1.87], "O2–Co(s)": [2.06]}, "bader_charge_e": -1.71, "bader_charges_e": {"B1": -0.28, "O2": -1.43}, "work_function_eV": {"clean": 5.0, "with_it": 5.09}, "d_band_centre_of_the_bonded_atoms_when_clean_eV": -0.72, "largest_move_of_a_slab_atom_Å": 0.13, "wavenumbers_cm-1": "209i 304 409 447 512 577", "structure_Å": "B1 0.00 0.00 1.03; O2 0.49 -2.00 1.13; Al(s) -1.69 1.18 0.02; Al(s) 1.79 -1.24 0.06; Co(s) 0.85 1.08 -0.15; Co(s) -0.85 -1.15 -0.19; Al(s) 0.07 -3.50 0.09"}}, "run_times": ["a search for a fragment's poses with the learned potential PET-MAD (66 atoms): 211 s on 16 vCPUs (Intel Xeon).", "a search for a step's saddles with the learned potential PET-MAD (66 atoms): 365 s on 16 vCPUs (Intel Xeon).", "rev-vdW-DF2 search for a saddle and its ends in our DFT code, with the learned potential PET-MAD choosing the steps (66 atoms): 301 s on 16 vCPUs (AMD EPYC).", "rev-vdW-DF2 relaxation of a slab in our DFT code (64 atoms): 17 s on 16 vCPUs (AMD EPYC).", "rev-vdW-DF2 single point on a slab in our DFT code, with a search for lower electronic states, 3 runs (64 to 66 atoms): 11 to 671 s each on 16 vCPUs (AMD EPYC).", "r²SCAN+rVV10 single point on a slab in our DFT code, with a search for lower electronic states, 2 runs (64 to 66 atoms): 62 to 159 s each on 16 vCPUs (AMD EPYC, Intel Xeon).", "optB88-vdW single point on a slab in our DFT code, with a search for lower electronic states, 2 runs (64 to 66 atoms): 23 to 29 s each on 16 vCPUs (AMD EPYC).", "RPBE single point on a slab in our DFT code, with a search for lower electronic states, 2 runs (64 to 66 atoms): 15 to 24 s each on 16 vCPUs (AMD EPYC).", "searches for saddles and their ends with a learned potential, and not DFT (66 atoms): 6 s on one shared H100.", "rev-vdW-DF2 force constants of an adsorbate by finite differences in our DFT code (66 atoms): 251 s on 16 vCPUs (Intel Xeon)."]}